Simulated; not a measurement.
{"formula": "GeSe2", "space_group": "Fdd2", "property": "point defect", "of": {"defect": "V on Ge's site", "site": ["Ge", "16b", 0.1235, 0.1383, -0.0163]}, "method": {"name": "HSE06 supercell at one k-point, with the atoms held where r²SCAN+rVV10 left them after a search in PBEsol, and corrected for its size", "program": "VASP 6.6.1, with our DFT code for the band gap and the permittivities, and pydefect 0.10.1 for the correction", "known_error": "Twelve levels of V to Ni in five semiconductors, none an oxide or halide, lay 0.2 eV too near the valence band on average and up to 0.75."}, "notes": ["Charges from +1 to −1 were calculated, in a supercell of 54 atoms whose images lie 12.4 Å apart. There, at one mean-value k-point, away from Γ, VASP relaxed 15 defect structures with PBEsol, and then, with r²SCAN+rVV10, the best at each charge that the defect held. A relaxation stops, often at its first step in the second functional, once it is predicted to gain under 4 meV more in the first or 8 meV in the second, and that gain is counted. One that runs out of steps may have up to 50 meV left. The size correction (after Kumagai and Oba) uses a static permittivity of 6.5 to 9.6 by axis. Of two sites it is on the one that is lowest at a charge of +1, by 0.04 eV in PBEsol. Its other charges were started only there, and on another site its levels may differ.", "Where V has a partly filled d or f shell, its levels are less sure, since its structures and spins are r²SCAN's, and a hybrid too can misplace such a shell.", "Only the nearest neighbours are listed, so longer bonds may be left out.", "The remaining notes are on the crystal's structure and ground state.", "The gap in r²SCAN+rVV10 is typically 20 to 30% too narrow, by our tests."], "caution": "Some of these results are doubtful; see the notes after them.", "structure": {"cell": {"a": 12.382, "b": 23.671, "c": 7.163}, "sites": [["Ge", "8a", 0, 0, 0], ["Ge", "16b", 0.1235, 0.1383, -0.0163], ["Se", "16b", 0.0484, 0.0746, 0.2051], ["Se", "16b", 0.0579, 0.1288, 0.6748], ["Se", "16b", 0.0866, 0.2306, 0.0891]], "relaxed_in": "r²SCAN+rVV10", "starting_structure": "a calculated one from the Materials Project"}, "values": {"host_band_gap_eV": 2.48, "stable_charges": [1, 0, -1], "transition_levels": [{"charges": "+1/0", "above_valence_band_eV": 0.22, "below_conduction_band_eV": 2.26}, {"charges": "0/-1", "above_valence_band_eV": 1.32, "below_conduction_band_eV": 1.17}]}, "ground_state": {"method": "r²SCAN+rVV10", "program": "our DFT code", "energy_above_hull_meV_per_atom": 11, "magnetic_order": "none"}, "notes_on_the_results": {"notes": ["VASP then ran HSE06 on three of the defect's structures and on the perfect cell, with the atoms held. Those are the states that were stable in r²SCAN or might become so, and the hybrid hasn't tested any other charge. The valence-band top is the perfect cell's highest level, moved by r²SCAN's step from its k-point to the true top, and the gap of 2.5 eV is HSE06's by our DFT code.", "As the Fermi level rises through the gap, the defect's charge goes from +1 to 0, then −1. (+1/0) lies 0.22 eV above the valence-band top and 2.26 eV below the conduction-band bottom. (0/−1) lies 1.32 eV above the valence-band top and 1.17 eV below the conduction-band bottom.", "Counting from the valence-band top, the study from r²SCAN+rVV10's energies, in the same gap, has (+1/0) at 0.56 eV; (0/−1) at 1.60 eV.", "At a charge of +1, it has 4 Se at 2.28 to 2.33 Å, where Ge had 4 Se at 2.36 Å. At a charge of 0, with one unpaired electron and 77% of the atoms' spin on one V, it has 4 Se at 2.33 to 2.37 Å, where Ge had 4 Se at 2.36 Å. At a charge of −1, with two unpaired electrons and 90% of the atoms' spin on one V, it has 4 Se at 2.38 to 2.44 Å, where Ge had 4 Se at 2.36 Å.", "HSE06 often makes so wide a gap too narrow, by a few tenths of an eV or, in the widest, by over 2 eV, so levels may lie further from one edge or both than is given, and one just inside the true gap may be missed.", "The remaining notes are on the crystal's structure and ground state.", "The crystal lies 11 meV per atom above another structure of this formula, one from the Materials Project in space group I-42d."]}, "run_times": {"this_property": ["Our DFT code, r²SCAN single point, 2 runs (18 atoms): 23 s (21 k-points) and 60 s (81 k-points) on 4 vCPUs (Intel Xeon 6975P-C).", "Our DFT code, r²SCAN single point with band energies, 5 runs (18 atoms): from 23 s (21 k-points, bands at 10 k-points) to 1.7 min (63 k-points, bands at 4 k-points) on 4 vCPUs, summing to 4.9 min.", "Our DFT code, HSE06 single point with band energies (18 atoms, 21 k-points, bands at 3 k-points): 3.7 min on 16 vCPUs (AMD EPYC).", "Our DFT code, r²SCAN DFPT Γ-point phonons, permittivity and Born charges with their ground state (18 atoms, 32 k-points, further k-points of its own for the field's response): 9.2 min on 4 vCPUs (AMD EPYC).", "pydefect, finite-size charge corrections, 15 runs: 1 to 3 s each on 4 vCPUs (AMD EPYC), summing to 30 s.", "Its runs, timed or not, include those on the perfect crystal, and the semilocal search for the defect's structures."]}}